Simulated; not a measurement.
{"material": "amorphous SiO₂/largely crystalline HfO₂ with an oxide layer of 75% Be and 25% Li", "family": "dipole layers between amorphous silica and largely crystalline hafnia", "design": {"dopant": "Li", "codopant": "Be", "share": 75}, "added_cations_1e14_per_cm2": {"Be": 5.44, "Li": 1.81}, "method": "Learned potentials made this structure. NEP89 quenched the two films, and PET-MAD relaxed them, and then, with every mass set to 25 u, melted the middle of the stack at 5000 K, held it at 3200 K for 4.5 ps, cooled it to 1400 K in 9 ps and then to 100 K, and relaxed it. r²SCAN at 500 eV (PAW, Γ point, dipole correction) then relaxed it for up to 12 steps, towards 0.12 eV/Å. Atoms tagged 0 stayed where the potentials put them, and those tagged 2 moved as one body. The undoped stacks' and crystalline oxides' values were calculated beforehand in the DFT code, with the same PAW files. A threshold shift is the vacuum step of a blank, which is the same stack with a layer of HfO₂, less this stack's.", "check_against_measurements": "This method missed its check: for six elements, differences between mean shifts were 0.32 V off, where 0.25 was allowed and predicting no change gives 0.44. That supports a large change's direction, and not its size. The other quantities are unchecked. No measured shift was compared for Be. No measured shift was compared for Li.", "limits": "There is no silicon channel, gate metal or fixed charge, and the layer was put at the interface by hand. The potentials have no explicit long-range electrostatics. PET-MAD's energies favour large dipoles more than r²SCAN's do, so it probably exaggerates differences between layers. The slab's free faces can set its gap. The melt's height is fixed by an assumed volume for each oxide, which the added thickness mostly repeats.", "note": "This is one small glass. Its step scatters from glass to glass by 0.6 to 1.2 V, depending on the layer, so only the mean of many is a prediction. A state's shares are as the DFT code divides it among the atoms, and another division would give other shares.", "zero_of_the_shifts": "The blank only adds HfO₂ to HfO₂, which should shift nothing, yet its vacuum step lies 0.26 ± 0.05 V from that of the stack with no layer, for an unknown cause. So the zero of these shifts is unsure by about that much, and those from the blank were mostly more negative than the measured ones. This layer's mean shift is negative from the blank and positive from the stack with no layer, so the calculation doesn't show which way it moves a threshold.", "threshold_shift_of_all_cells_V": {"mean": -0.21, "standard_error": 0.079, "cells": 128, "mean_from_the_stack_with_no_layer": 0.055}, "r2SCAN": {"vacuum_step_hafnia_less_silica_eV": -1.113, "slab_gap_eV": 3.948, "highest_filled_state_shares": {"O": 0.94, "Si": 0.0, "Hf": 0.06, "Be": 0.0, "Li": 0.0}, "lowest_empty_state_shares": {"O": 0.44, "Si": 0.0, "Hf": 0.56, "Be": 0.0, "Li": 0.0}, "threshold_shift_V": -0.562, "largest_force_left_eV_per_angstrom": 0.08, "dopants": {"Be": {"effective_coordination_number": 3.15, "oxygen_bond_angstrom": 1.595, "share_of_its_oxygens_on_Si": 0.53, "share_of_its_oxygens_on_Hf": 0.53}, "Li": {"effective_coordination_number": 3.83, "oxygen_bond_angstrom": 2.004, "share_of_its_oxygens_on_Si": 0.12, "share_of_its_oxygens_on_Hf": 0.88}}, "Si_O_Si_bridges": 42, "oxygens_on_one_Si": 12, "O_O_bonds": 0}, "structure_from_the_learned_potentials": {"cell_angstrom": [10.5, 10.5, 28.0], "elements": "O O O Si O O O Si Si Si O O O O Si O O O O O O O O O O Si Si O O O Si Si O Si O O Si O O O Si Si Si O Si O O Si O O O O O O O O Si O Si O O Si Si O Si O Si Si O Si O O O Hf O O Hf O O Hf O O O Hf O O Hf Hf Hf O O Hf Hf O O O Hf Hf O O O O O O O Hf O Hf Hf Hf O O O O O O O Hf O O Hf O O Hf O Hf O O O Hf Hf O Hf O O O O O O O O Hf Hf O O Be O Be O O Li Be Be Be O O Be O Li", "tags": "100111011010110110000010100110101110001000001010011100100010110000110111221221111112122221112211212222122111121212221111221121111111212112222121111111111111111", "positions_angstrom": [[3.537, 1.035, 11.616], [8.244, 7.063, 5.474], [1.873, 1.411, 7.293], [1.768, 5.987, 12.071], [0.217, 10.072, 12.492], [2.223, 6.131, 10.478], [1.326, 9.439, 7.562], [6.967, 6.205, 11.173], [0.126, 2.979, 9.762], [7.905, 9.722, 8.769], [1.376, 9.004, 14.719], [9.821, 8.393, 6.752], [7.659, 5.298, 12.321], [0.124, 2.75, 15.972], [4.308, 3.884, 6.682], [1.032, 4.617, 12.438], [3.275, 5.796, 12.738], [9.495, 9.501, 9.099], [7.973, 9.884, 5.558], [5.726, 4.216, 5.959], [7.394, 2.097, 5.826], [3.8, 10.243, 7.787], [8.712, 1.298, 12.833], [7.485, 3.846, 7.875], [7.498, 5.88, 9.698], [7.238, 3.66, 6.262], [0.405, 1.994, 7.042], [9.529, 4.212, 9.691], [5.371, 5.919, 11.113], [1.698, 5.361, 8.029], [6.521, 9.224, 11.469], [2.68, 9.256, 8.41], [4.114, 3.627, 11.109], [3.463, 9.972, 11.335], [4.867, 2.634, 15.489], [7.784, 0.582, 7.888], [1.443, 4.853, 6.498], [3.001, 4.612, 5.988], [5.431, 4.469, 13.306], [8.394, 4.509, 5.484], [8.338, 4.94, 8.733], [3.43, 1.327, 7.682], [1.965, 6.646, 8.968], [0.536, 7.417, 9.025], [5.388, 1.483, 14.518], [4.382, 4.26, 8.286], [1.779, 3.403, 9.668], [0.031, 8.687, 8.155], [7.431, 8.528, 7.73], [2.577, 9.644, 9.991], [4.929, 9.262, 11.26], [6.977, 9.929, 12.872], [0.649, 3.451, 6.405], [0.347, 5.81, 5.695], [7.126, 9.947, 10.148], [4.195, 2.248, 6.595], [9.213, 5.822, 6.01], [9.158, 5.789, 7.637], [7.003, 4.76, 13.723], [9.852, 1.128, 6.162], [1.81, 0.757, 16.112], [10.256, 1.18, 12.439], [8.248, 0.815, 6.334], [3.086, 7.684, 8.349], [8.273, 8.459, 6.315], [10.147, 2.132, 8.438], [1.237, 8.924, 13.087], [3.43, 3.431, 9.517], [3.798, 1.894, 9.155], [4.508, 4.999, 12.097], [2.738, 9.24, 12.574], [7.16, 7.751, 11.517], [9.069, 1.169, 20.251], [5.146, 10.006, 20.951], [3.941, 5.188, 15.998], [3.872, 2.863, 22.149], [5.345, 6.327, 20.639], [1.896, 8.412, 17.053], [9.356, 8.081, 19.779], [4.038, 4.478, 18.066], [8.884, 7.902, 14.315], [10.004, 5.667, 18.643], [8.953, 4.383, 16.751], [2.765, 7.889, 21.895], [9.588, 8.127, 16.865], [0.977, 4.539, 20.456], [5.239, 2.793, 20.609], [7.699, 1.127, 21.787], [0.308, 6.536, 20.439], [4.107, 7.762, 15.784], [6.185, 9.238, 19.105], [7.893, 9.532, 14.792], [2.525, 4.542, 21.758], [3.326, 9.844, 22.344], [8.728, 3.844, 19.944], [7.274, 6.76, 19.613], [10.407, 2.738, 20.716], [2.59, 1.374, 18.107], [5.944, 8.275, 21.44], [6.794, 6.114, 22.136], [3.731, 4.446, 20.113], [6.26, 4.512, 20.232], [7.829, 3.56, 14.364], [8.659, 9.648, 21.749], [1.071, 8.484, 20.986], [9.121, 6.55, 15.731], [8.914, 10.163, 18.346], [0.276, 9.754, 16.77], [0.538, 4.212, 17.477], [7.92, 7.748, 21.31], [6.97, 1.07, 14.854], [9.068, 2.796, 22.268], [7.874, 2.078, 17.602], [1.394, 2.872, 22.321], [1.496, 6.298, 22.2], [1.049, 0.88, 20.78], [3.796, 10.377, 17.539], [7.71, 8.462, 18.186], [0.002, 1.951, 11.008], [4.856, 6.498, 18.296], [10.156, 9.977, 20.187], [3.799, 7.916, 20.237], [7.61, 6.6, 17.195], [8.674, 2.377, 15.772], [6.083, 0.184, 22.526], [7.867, 4.93, 18.405], [4.479, 0.161, 14.596], [0.746, 2.649, 18.741], [0.557, 5.841, 15.755], [2.318, 6.64, 16.294], [3.258, 9.667, 15.769], [9.316, 0.246, 15.612], [7.831, 4.44, 21.634], [6.834, 8.77, 16.266], [6.362, 1.065, 20.222], [2.145, 5.569, 17.944], [6.994, 5.96, 14.835], [6.593, 2.879, 22.117], [9.224, 6.172, 21.646], [3.749, 1.067, 20.273], [3.95, 6.155, 22.158], [5.636, 6.437, 16.371], [2.624, 1.263, 21.919], [4.607, 2.601, 18.56], [2.665, 3.2, 17.072], [8.34, 1.079, 18.664], [5.713, 1.843, 12.9], [3.496, 3.503, 15.542], [0.978, 10.442, 18.504], [6.104, 4.517, 17.373], [5.947, 2.494, 17.234], [1.317, 2.09, 15.099], [4.522, 2.07, 11.904], [1.4, 3.436, 13.355], [0.67, 1.998, 13.513], [1.019, 7.347, 12.607], [7.229, 1.069, 13.036], [2.382, 3.229, 14.525], [4.363, 8.514, 18.488]]}, "structure_after_r2SCAN": {"cell_angstrom": [10.5, 10.5, 28.0], "elements": "O O O Si O O O Si Si Si O O O O Si O O O O O O O O O O Si Si O O O Si Si O Si O O Si O O O Si Si Si O Si O O Si O O O O O O O O Si O Si O O Si Si O Si O Si Si O Si O O O Hf O O Hf O O Hf O O O Hf O O Hf Hf Hf O O Hf Hf O O O Hf Hf O O O O O O O Hf O Hf Hf Hf O O O O O O O Hf O O Hf O O Hf O Hf O O O Hf Hf O Hf O O O O O O O O Hf Hf O O Be O Be O O Li Be Be Be O O Be O Li", "tags": "100111011010110110000010100110101110001000001010011100100010110000110111221221111112122221112211212222122111121212221111221121111111212112222121111111111111111", "positions_angstrom": [[3.356, 1.093, 11.599], [8.244, 7.063, 5.474], [1.873, 1.411, 7.293], [1.642, 6.003, 12.0], [0.072, 10.088, 12.351], [2.22, 6.114, 10.453], [1.326, 9.439, 7.562], [6.807, 6.24, 11.036], [0.105, 3.005, 9.736], [7.905, 9.722, 8.769], [1.164, 9.017, 14.583], [9.821, 8.393, 6.752], [7.516, 5.315, 12.15], [-0.029, 2.896, 15.775], [4.308, 3.884, 6.682], [0.867, 4.642, 12.29], [3.129, 5.826, 12.706], [9.495, 9.501, 9.099], [7.973, 9.884, 5.558], [5.726, 4.216, 5.959], [7.394, 2.097, 5.826], [3.8, 10.243, 7.787], [8.549, 1.312, 12.64], [7.485, 3.846, 7.875], [7.418, 5.91, 9.597], [7.238, 3.66, 6.262], [0.405, 1.994, 7.042], [9.508, 4.235, 9.69], [5.204, 5.952, 10.985], [1.698, 5.361, 8.029], [6.382, 9.266, 11.387], [2.68, 9.256, 8.41], [3.992, 3.664, 11.061], [3.331, 10.034, 11.31], [4.702, 2.751, 15.308], [7.784, 0.582, 7.888], [1.443, 4.853, 6.498], [3.001, 4.612, 5.988], [5.292, 4.533, 13.2], [8.394, 4.509, 5.484], [8.338, 4.94, 8.733], [3.43, 1.327, 7.682], [1.965, 6.646, 8.968], [0.536, 7.417, 9.025], [5.242, 1.591, 14.361], [4.382, 4.26, 8.286], [1.747, 3.407, 9.606], [0.031, 8.687, 8.155], [7.431, 8.528, 7.73], [2.475, 9.68, 9.962], [4.799, 9.349, 11.163], [6.806, 9.984, 12.779], [0.649, 3.451, 6.405], [0.347, 5.81, 5.695], [7.069, 9.97, 10.102], [4.195, 2.248, 6.595], [9.213, 5.822, 6.01], [9.158, 5.789, 7.637], [6.867, 4.82, 13.56], [9.852, 1.128, 6.162], [1.618, 0.865, 15.89], [10.106, 1.189, 12.331], [8.248, 0.815, 6.334], [3.086, 7.684, 8.349], [8.273, 8.459, 6.315], [10.147, 2.132, 8.438], [1.073, 8.942, 12.954], [3.389, 3.436, 9.473], [3.798, 1.894, 9.155], [4.358, 5.056, 12.01], [2.605, 9.266, 12.53], [6.968, 7.776, 11.423], [8.83, 1.346, 19.997], [4.906, 10.183, 20.698], [3.737, 5.327, 15.746], [3.632, 3.04, 21.895], [5.105, 6.504, 20.385], [1.733, 8.546, 16.893], [9.121, 8.255, 19.525], [3.834, 4.637, 17.815], [8.688, 7.985, 14.069], [9.785, 5.848, 18.373], [8.762, 4.53, 16.504], [2.525, 8.066, 21.642], [9.333, 8.308, 16.586], [0.738, 4.716, 20.202], [4.999, 2.97, 20.355], [7.459, 1.304, 21.533], [0.068, 6.712, 20.185], [3.9, 7.906, 15.519], [5.966, 9.402, 18.86], [7.769, 9.62, 14.636], [2.285, 4.719, 21.505], [3.086, 10.021, 22.09], [8.504, 4.03, 19.699], [7.043, 6.925, 19.365], [10.167, 2.914, 20.462], [2.395, 1.516, 17.892], [5.705, 8.452, 21.187], [6.554, 6.291, 21.882], [3.492, 4.623, 19.86], [6.02, 4.689, 19.978], [7.696, 3.612, 14.157], [8.419, 9.824, 21.496], [0.831, 8.661, 20.732], [8.929, 6.661, 15.511], [8.685, 10.32, 18.115], [0.11, 9.87, 16.562], [0.351, 4.372, 17.245], [7.68, 7.925, 21.057], [6.814, 1.166, 14.703], [8.828, 2.973, 22.015], [7.688, 2.247, 17.396], [1.154, 3.049, 22.067], [1.256, 6.475, 21.946], [0.809, 1.057, 20.527], [3.605, 10.527, 17.314], [7.484, 8.605, 17.956], [-0.042, 1.962, 10.942], [4.642, 6.668, 18.019], [9.917, 10.154, 19.934], [3.559, 8.093, 19.984], [7.407, 6.744, 16.958], [8.53, 2.482, 15.59], [5.843, 0.36, 22.273], [7.648, 5.079, 18.145], [4.316, 0.285, 14.402], [0.541, 2.806, 18.509], [0.368, 5.984, 15.51], [2.118, 6.804, 16.051], [3.083, 9.802, 15.555], [9.182, 0.392, 15.404], [7.592, 4.617, 21.38], [6.601, 8.875, 16.023], [6.122, 1.242, 19.968], [1.943, 5.713, 17.687], [6.859, 6.043, 14.632], [6.353, 3.056, 21.863], [8.984, 6.349, 21.393], [3.509, 1.244, 20.019], [3.71, 6.332, 21.904], [5.437, 6.591, 16.114], [2.385, 1.44, 21.666], [4.408, 2.763, 18.316], [2.469, 3.334, 16.84], [8.114, 1.226, 18.448], [5.588, 1.924, 12.74], [3.321, 3.618, 15.327], [0.775, 10.595, 18.28], [5.896, 4.672, 17.126], [5.759, 2.646, 17.014], [1.154, 2.177, 14.936], [4.357, 2.136, 11.819], [1.224, 3.449, 13.188], [0.481, 2.025, 13.41], [0.877, 7.374, 12.458], [7.072, 1.135, 12.907], [2.239, 3.276, 14.306], [4.109, 8.657, 18.235]]}, "run_times": ["melt and quench of 2 cells with the learned potential PET-MAD, 64 runs (159 atoms): 2,230 to 5,603 s each on 4 vCPUs (AMD EPYC, Intel Xeon).", "r²SCAN relaxation, 128 runs (159 atoms): 107 to 1,411 s each on 16 vCPUs (AMD EPYC, Intel Xeon).", "HSE06 single point, 4 runs (159 atoms): 487 to 757 s each on 16 vCPUs (AMD EPYC, Intel Xeon)."]}